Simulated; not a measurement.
{"formula": "ZnMn2Cl6", "space_group": "C2/c", "property": "refractive index and optical absorption", "method": {"name": "r²SCAN+U+rVV10 by independent particles, moved to HSE06's gap, without excitons, local fields, phonons or spin–orbit coupling", "program": "dft", "known_error": "We have no test on magnets, and in our tests on 54 other crystals with direct gaps over 1.2 eV, it missed the refractive index measured below the gap by 3% on average."}, "notes": ["In a magnet one shift for all transitions is crude, and those within an ion's own shell, which colour many such crystals, are missing.", "The onsets share the error of HSE06's gap. We have no test on such salts of divalent manganese, and in our tests on ten ionic halides without moments, to which it gave 4 to 6 eV, HSE06 was 1.1 to 2.6 eV narrower than the measured band gap.", "The remaining notes are on the crystal's structure and ground state.", "In our tests on five chlorides and bromides, the gap in r²SCAN with a U was up to 1.5 eV too narrow.", "r²SCAN+U+rVV10 can choose the wrong magnetic order, or give one to a crystal that really has none."], "caution": "The crystal's structure or ground state is in some doubt; see the notes after the results.", "structure": {"cell": {"a": 11.613, "b": 15.383, "c": 5.22, "beta": 118.17}, "sites": [["Zn", "4e", 0, 0.1679, 0.25], ["Mn", "8f", 0.1418, 0.4022, 0.159], ["Cl", "8f", 0.1274, 0.0788, 0.6261], ["Cl", "8f", 0.1285, 0.2467, 0.1199], ["Cl", "8f", 0.114, 0.422, 0.621]], "relaxed_in": "r²SCAN+U+rVV10 (U = 1.7 eV on Mn)", "starting_structure": "a calculated one from the Alexandria database"}, "values": {"refractive_index_at_long_wavelengths": 1.82, "electronic_permittivity": 3.33, "refractive_index_at_589_nm": 1.86, "refractive_index_at_589_nm_by_polarisation": {"at 15° from c": 1.85, "along b": 1.86, "at 13° from a": 1.86}, "birefringence_at_long_wavelengths": 0.016, "birefringence_at_589_nm": 0.017, "abbe_number": 38, "onset_of_direct_absorption_at_1_per_μm_eV": 5.18, "onset_above_band_gap_eV": 0.25, "onset_of_direct_absorption_at_10_per_μm_eV": 5.89, "direct_absorption_at_589_nm_per_μm": 0, "efficiency_of_an_ideal_solar_cell_0.5_μm_thick_by_direct_absorption_percent": 0.0}, "ground_state": {"method": "r²SCAN+U+rVV10", "program": "dft", "energy_above_hull_meV_per_atom": 48, "magnetic_order": "antiferromagnetic"}, "notes_on_the_results": {"notes": ["Every transition is moved up by 0.86 eV, which makes the least direct gap 4.99 eV, as in HSE06. The band gap in HSE06 is 4.93 eV, and without phonons nothing is absorbed between the two.", "The transition across r²SCAN+U+rVV10's least direct gap is weak: its Kane energy 2|p|²/m is 0.11 eV, as a mean over polarisations. The first transition at that point whose mean Kane energy is 1 eV or more lies 1.14 eV higher.", "Some polarisation reaches 1 per μm at 5.12 eV, and at 5.28 eV all of them do, a spread of 0.16 eV. The first polarisation lies nearly perpendicular to the bc plane and the last at 23° from a, 61° apart.", "Up to 12 eV, the mean ε₂, smoothed by 0.1 eV, has a peak of 4.3 at 10.3 eV.", "The remaining notes are on the crystal's structure and ground state.", "The crystal's relaxation moved far from the starting structure."]}, "run_times": {"this_property": ["HSE06 single point with band energies (36 atoms, 9 k-points, bands at 5 k-points, spin-polarised): 1.9 min on 32 vCPUs (Intel Xeon).", "r²SCAN+U+rVV10 single point with independent-particle optics (36 atoms, 48 k-points, 24-point k-mesh for the optics, 360 bands, k·p interpolation between the k-points, spin-polarised): 6.2 min on 16 vCPUs (Intel Xeon).", "r²SCAN+U+rVV10 single point with independent-particle optics (36 atoms, 48 k-points, 1 k-point for the optics, 118 empty bands, spin-polarised): 3.3 min on 16 vCPUs (Intel Xeon).", "Together these used 3.6 vCPU-hours."]}}